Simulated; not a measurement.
{"formula": "TaNiAs", "space_group": "Pnma", "property": "vacancy", "of": {"defect": "As vacancy", "charge": 0}, "method": {"name": "r²SCAN supercell, relaxed in a fixed cell", "program": "our DFT code", "known_error": "In 25 pure metals the vacancy's energy was 0.3 eV from the measured one on average and up to 1.1 eV off; no alloy or metallic compound was checked, and of magnetic compounds only two oxides, whose O vacancies were 0.3 and 0.9 eV too high."}, "notes": ["It is in a supercell of 48 atoms that repeats every 9.6 Å.", "In the compound the chemical potential of As is at most its element's, and wherever it is lower, the vacancy costs less by as much.", "The values leave out spin–orbit coupling."], "structure": {"cell": {"a": 6.301, "b": 3.664, "c": 7.289}, "sites": [["Ta", "4c", 0.0151, 0.25, 0.161], ["Ni", "4c", 0.1654, 0.25, 0.5788], ["As", "4c", 0.2937, 0.25, 0.8815]], "relaxed_in": "r²SCAN", "starting_structure": "a calculated one from the Materials Project"}, "values": {"formation_energy_with_its_atom_put_in_its_element_eV": 2.17, "the_same_with_no_atom_moved_eV": 2.68, "element_as": "black As (space group Cmce, not its usual form)", "change_of_net_moment_muB": 0.0}, "ground_state": {"method": "r²SCAN", "program": "our DFT code", "energy_above_hull_meV_per_atom": 36, "magnetic_order": "none"}, "repeats": [{"of": "a vacancy", "report": ["Vacancy of As, by VASP in r²SCAN, with the atoms where our DFT code left them: 2.18 eV, against black As (space group Cmce, not its usual form). VASP was run without spin, since the first relaxation ended with no moment, so it doesn't check the moment.", "It ran on the relaxation's k-points, where it gave 2.15 eV, and takes the first calculation's correction for finer ones. Its own bands weren't checked for crowding by electrons or holes.", "The repeat keeps the first calculation's atoms and supercell, so it doesn't show whether a lower form was missed, or test the supercell's size."]}], "notes_on_the_results": {"notes": ["Relaxing moves the nearest atoms: 4 Ni by 0.07 to 0.25 Å inwards; 5 Ta by 0.09 Å inwards on average. The only distance that shortens by 0.4 Å or more, to under 3.6 Å, is Ni–Ni, from 3.66 to 3.23 Å.", "A learned potential (PET-OMat) gave DFT its first guess, and found no other low minimum by pushing the atoms around this vacancy."]}, "run_times": {"this_property": ["The learned potential PET-OMat, relaxations of a supercell with a vacancy (47 atoms, 1 defect position): 21 s on 16 vCPUs (Intel Xeon).", "Our DFT code, r²SCAN relaxation in a fixed cell, 2 runs (3×3×3 k-mesh): 62 s (48 atoms, 4 steps) and 90 s (47 atoms, 6 steps) on 16 vCPUs (Intel Xeon).", "Our DFT code, r²SCAN single point, 5 runs: from 18 s (12 atoms, 864 k-points) to 3.1 min (47 atoms, 6×6×6 k-mesh) on 16 vCPUs (Intel Xeon), summing to 7.6 min.", "Our DFT code, r²SCAN single point (12 atoms, 108 k-points): 21 s on 4 vCPUs (Intel Xeon).", "Together these used 2.8 vCPU-hours.", "Its runs, timed or not, include those on the perfect crystal, but not any shared ones behind its element's energy."]}}